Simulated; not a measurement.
{"formula": "Bi3SbS6", "space_group": "Cmc2_1", "property": "relaxed structure and formation energy", "method": {"name": "r²SCAN+rVV10", "program": "dft", "known_error": "On compounds with a large volume per atom in our tests, it missed measured formation enthalpies by 0.06 eV per atom and volumes by 1.7% on average. Its competing phases and elements may have used any of our builds. Put on one zero, their energies agreed within 0.13 meV per atom in nine of ten, but about one magnetic run in fifty ended in another state."}, "notes": ["The values with spin–orbit coupling rest on a further run, with no atom moved. All the others leave it out. In our tests on four compounds of Pb, formation energies lay 0.12 eV per atom below measured enthalpies on average without the coupling, and 0.03 below with it.", "The hull is built from a list of measured and predicted phases of these elements, in the same method. Most of those were relaxed by a learned potential and then loosely by DFT, which in a few left the potential's cell as it was.", "Without spin–orbit coupling, which lowers free atoms of Tl, Pb, Bi and Po, the cohesive energy is too high.", "A label such as Bi1 counts that element's sites, in the structure's order.", "Without spin–orbit coupling, the gap in r²SCAN+rVV10 of a compound of Pb, Bi or Po can be far wider than the real one, as it is in PbTe and Bi₂Te₃.", "With spin–orbit coupling a gap in r²SCAN+rVV10 is usually too narrow, so it needn't be nearer the real one than the gap without."], "values": {"formation_energy_eV_per_atom": -0.328, "energy_above_hull_meV_per_atom": 92, "cohesive_energy_eV_per_atom": 3.22, "band_gap_eV": 1.31, "gap_is_direct": false, "least_direct_gap_eV": 1.56, "density_g_per_cm3": 5.96, "volume_Å3_per_atom": 26.23, "magnetic_order": "none", "formation_energy_with_spin_orbit_eV_per_atom": -0.228, "band_gap_with_spin_orbit_eV": 0.87, "least_direct_gap_with_spin_orbit_eV": 0.98, "dimensions_of_bonding": 3, "is_polar": true, "nearest_neighbours_Å": {"Sb–S": 2.48, "Bi–S": 2.63}, "neighbours": {"Bi1": "7 S at 2.63 to 3.23 Å", "Bi2": "6 S at 2.73 to 3.00 Å [1 more S at 3.54 Å]", "Sb": "5 S (4 at 2.48 to 2.75 and 1 at 3.19 Å)", "S1": "3 Bi (1 at 2.63 and 2 at 3.00 Å) and 1 Sb at 2.75 Å", "S2": "2 Sb at 2.69 and 3.19 Å and 2 Bi at 2.75 Å", "S3": "1 Sb at 2.48 Å and 3 Bi (1 at 2.84, 1 at 2.87 and 1 at 3.04 Å)", "S4": "4 Bi (3 at 2.72 to 2.84 and 1 at 3.23 Å)"}, "shortest_distances_of_other_pairs_Å": {"Bi–Sb": 3.81}, "lowest_mixture_of_other_formulas": [{"formula": "Bi2S3", "space_group": "Pnma", "share_of_atoms": 0.75, "formation_energy_eV_per_atom": -0.454, "structure_is_from": "the Materials Project"}, {"formula": "Sb2S3", "space_group": "Pnma", "share_of_atoms": 0.25, "formation_energy_eV_per_atom": -0.319, "structure_is_from": "the Materials Project"}], "energy_above_that_mixture_meV_per_atom": 92}, "structure": {"cell": {"a": 10.913, "b": 13.848, "c": 6.943}, "sites": [["Bi", "4a", 0, 0.1066, 0], ["Bi", "8b", 0.1926, 0.39, 0.0268], ["Sb", "4a", 0, 0.3297, 0.5851], ["S", "4a", 0, 0.2652, 0.2098], ["S", "4a", 0, 0.476, 0.8389], ["S", "8b", 0.1613, 0.2376, 0.7574], ["S", "8b", 0.1724, 0.0297, 0.2379]], "relaxed_in": "r²SCAN+rVV10", "before_relaxation": {"source": "a calculated one from the Alexandria database", "space_group": "Cmc2_1", "cell": {"a": 11.054, "b": 13.985, "c": 7.045}, "sites": [["Bi", "4a", 0, 0.1058, 0], ["Bi", "8b", 0.1933, 0.3877, 0.0155], ["Sb", "4a", 0, 0.3311, 0.579], ["S", "4a", 0, 0.2688, 0.2017], ["S", "4a", 0, 0.4747, 0.8368], ["S", "8b", 0.16, 0.2378, 0.7496], ["S", "8b", 0.1703, 0.0258, 0.2351]]}}, "notes_on_the_results": {"notes": ["DFT reaches this structure both by itself and after a learned potential has taken the relaxation's first steps. No distortion of lower symmetry was looked for, except any that an order of spins or orbitals brings, so the crystal may be unstable against one.", "Through its 7 S, Bi1 shares edges with 8 Bi and 1 Sb, and corners with 2 Bi and 1 Sb. Through its 6 S, Bi2 shares edges with 4 Bi and 1 Sb, and corners with 5 Bi (Bi–S–Bi 112 to 139°) and 3 Sb. Through its 5 S, Sb shares edges with 3 Bi, and corners with 7 Bi and 2 Sb (Sb–S–Sb 171°).", "The formation energy is relative to rhombohedral Bi, rhombohedral Sb and orthorhombic S₈.", "Another structure of this formula, one from Alexandria in space group P2_1/m, lies 60 meV per atom below the crystal. That structure has a formation energy of −0.388 eV per atom and 26.0 Å³ per atom, and is listed with 20 atoms in its primitive cell. On its own mesh of k-points, that structure's gap is 1.3 eV in r²SCAN+rVV10.", "No moments survive from a start with parallel spins.", "The band gap is indirect, from the zone-boundary point k = (0.5, 0.5, 0) to a point near k = (0.65, 0, 0.42). The least direct gap lies at a point near k = (0.28, 0.69, 0.3). Here k is in the reciprocal axes of the conventional cell."]}, "run_times": {"relaxation_and_ground_state": ["The learned potential PET-MAD, first guess at the structure, which DFT may not use (20 atoms): 14 s on 4 vCPUs (AMD EPYC).", "r²SCAN+rVV10 single point, 2 runs (20 atoms): 10 s (24 k-points, spin-polarised) and 15 s (90 k-points) on 16 vCPUs (AMD EPYC).", "r²SCAN+rVV10 single point, 2 runs (20 atoms, 16 k-points): 15 s and 31 s (spin-polarised) on 4 vCPUs (AMD EPYC).", "r²SCAN+rVV10 relaxation, 2 runs (20 atoms): 19 s (16 k-points, 8 steps) and 23 s (24 k-points, 9 steps) on 16 vCPUs (AMD EPYC).", "r²SCAN+rVV10 single point with band energies, 3 runs (20 atoms, 24 k-points): from 15 s (bands at 26 k-points) to 27 s (bands at 47 k-points) on 16 vCPUs (AMD EPYC), summing to 61 s.", "r²SCAN+rVV10+SOC single point with band energies, 2 runs (20 atoms, 16 k-points): 28 s (with a search for the band edges over many further k-points) and 33 s (bands at 13 k-points) on 16 vCPUs (AMD EPYC).", "Together these used 54 vCPU-minutes."]}}